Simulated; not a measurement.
{"formula": "La3RuC4", "space_group": "C2/m", "property": "plasma frequency and Fermi velocity", "method": {"name": "r²SCAN", "program": "The DFT code and BoltzTraP2 26.3.1", "known_error": "In our tests on 28 metals, its plasma frequencies missed the measured ones by 13% in the median and were mostly too high, most of all in the magnets Fe and FeSn, at 1.7 and 2.6 times the measured."}, "notes": ["BoltzTraP2 interpolated the bands from 1074 irreducible k-points. The sums over the Fermi surface are at 300 K, without spin–orbit coupling. The plasma frequency is Drude's, unscreened. All electrons are taken to have one mean free path λ, which isn't calculated. Correlations that make electrons heavier are left out."], "values": {"plasma_frequency_eV": 2.68, "rms_fermi_velocity_1e5_m_per_s": 3.36, "resistivity_times_mean_free_path_1e-16_ohm_m2": 24.9, "lowest_plasma_frequency_eV": 2.07, "highest_plasma_frequency_eV": 3.31, "resistivity_times_mean_free_path_along_best_axis_1e-16_ohm_m2": 16.7, "resistivity_times_mean_free_path_along_worst_axis_1e-16_ohm_m2": 38.2}, "structure": {"cell": {"a": 17.277, "b": 3.853, "c": 4.298, "beta": 96.73}, "sites": [["La", "2a", 0, 0, 0], ["La", "4i", 0.1758, 0, 0.7207], ["Ru", "2d", 0, 0.5, 0.5], ["C", "4i", 0.3263, 0, 0.7655], ["C", "4i", 0.3966, 0, 0.6729]], "relaxed_in": "r²SCAN", "starting_structure": "a calculated one from the Open Quantum Materials Database"}, "ground_state": {"method": "r²SCAN", "program": "dft", "energy_above_hull_meV_per_atom": 34, "magnetic_order": "none"}, "notes_on_the_results": {"notes": ["The plasma frequency is 3.31 eV at 20° from a, 2.52 along b and 2.07 at 20° from the normal to the ab plane, with a root mean square of 2.68. On their own k-mesh, these sums have 0.43 states per eV and atom at the Fermi level.", "The resistivity times λ is 16.7 × 10⁻¹⁶ Ω m² at 10° from [10−1], 28.8 along b and 38.2 at 24° from the normal to the ab plane, with a harmonic mean of 24.9."]}, "run_times": {"this_property": ["r²SCAN single point with band energies, 5 runs (8 atoms, 320 k-points): from 9 s (bands at 320 k-points) to 15 s (bands at 1,074 k-points) on 16 vCPUs (AMD EPYC), summing to 56 s.", "BoltzTraP2, band interpolation and Boltzmann transport, 3 runs (8 atoms, 3 bands): from 2 s (146 irreducible k-points) to 6 s (1,074 irreducible k-points) on 4 vCPUs (AMD EPYC), summing to 11 s.", "Together these used 16 vCPU-minutes."]}}